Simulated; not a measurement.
{"formula": "RbSeH·H2O", "space_group": "Cmc2_1", "property": "electric field gradients and quadrupole couplings", "method": {"name": "r²SCAN+rVV10", "program": "dft", "known_error": "In our tests on 74 crystals, 83 quadrupole couplings of various elements lay typically 10% from the measured ones, and within 25% four times in five, though small ones can be far off."}, "notes": ["The gradients are for atoms at rest. Vzz is the tensor's principal value of largest size. A coupling is the size of eQVzz/h, for the isotope's tabulated quadrupole moment Q (Stone, IAEA, INDC(NDS)-0833, 2021). A site's number counts its element's sites in the structure's order.", "Our tests had no ²H. Where water or a CH₃, NH₃ or NH₄ group turns, a measured coupling is an average, and can be far smaller.", "The remaining notes are on the crystal's structure and ground state.", "The gap in r²SCAN+rVV10 is typically 20 to 30% too narrow, by our tests."], "caution": "Some of these results are doubtful; see the notes after them.", "structure": {"cell": {"a": 4.932, "b": 12.561, "c": 6.688}, "sites": [["Rb", "4a", 0, 0.1428, 0], ["O", "4a", 0, 0.2127, 0.4347], ["H", "4a", 0, 0.3959, 0.2682], ["H", "8b", 0.155, 0.1665, 0.471], ["Se", "4a", 0, 0.4403, 0.0651]], "relaxed_in": "r²SCAN+rVV10", "starting_structure": "a calculated one, made by putting other elements into a structure from the Materials Project or the Crystallography Open Database and relaxing it with the learned potential PET-OMat"}, "values": {"sites": {"Rb": {"Vzz_1e21_V_per_m2": 1.67, "asymmetry": 0.1, "Vzz_axis": "at 72° to the line to its nearest atom, an H", "isotope": "87Rb", "quadrupole_coupling_size_MHz": 5.39, "highest_NQR_line_MHz": 2.7}, "O": {"Vzz_1e21_V_per_m2": -12.7, "asymmetry": 0.82, "isotope": "17O", "quadrupole_coupling_size_MHz": 7.86, "highest_NQR_line_MHz": 2.14}, "H1": {"Vzz_1e21_V_per_m2": 1.8, "asymmetry": 0.06, "isotope": "2H", "quadrupole_coupling_size_MHz": 0.124, "highest_NQR_line_MHz": 0.095}, "H2": {"Vzz_1e21_V_per_m2": 3.23, "asymmetry": 0.13, "isotope": "2H", "quadrupole_coupling_size_MHz": 0.223, "highest_NQR_line_MHz": 0.175}, "Se": {"Vzz_1e21_V_per_m2": 41.8, "asymmetry": 0.04}}}, "ground_state": {"method": "r²SCAN+rVV10", "program": "dft", "energy_above_hull_meV_per_atom": 25, "magnetic_order": "none"}, "notes_on_the_results": {"notes": ["Among the atoms of Rb, Vzz lies along 2 different directions.", "Where the asymmetry is near 1, Vzz's sign and axis say little."]}, "run_times": {"this_property": ["r²SCAN+rVV10 single point with electric field gradients (12 atoms, 192 k-points): 23 s on 4 vCPUs (Intel Xeon)."]}}